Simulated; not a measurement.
{"material": "Pd₂Ga on Ge(110)", "family": "metallic compounds on silicon and germanium", "design": {"semiconductor": "Ge", "face": "(110)", "contact": "Pd2Ga"}, "name": "Pd₂Ga on Ge(110)", "semiconductor": "Ge", "semiconductor_face": "(110)", "contact": "Pd2Ga", "contact_structure": "relaxed from COD 8102983", "contact_space_group": "Pnma", "spin": "none, so any magnetic order is left out", "terminating_element": null, "segregated_element": null, "method": "Periodic cells of alternating semiconductor and contact, each with two interfaces and its own orientation of the contact, which takes the strain. The learned potential PET-MAD chose each cell's endings and arrangement. Our DFT code then relaxed all but the semiconductor's middle in r²SCAN (PAW, 480 eV). A barrier joins r²SCAN's Fermi level to the bulk's HSE06 band edges through the electrostatic potential in that middle, with spin–orbit coupling in the valence edge. It and the interface energy are means of the cell's two interfaces. The interface energy is against the bulk semiconductor and the strained contact, whose strain energy is the learned potential's, at the chemical potentials given, which are in the middle of any range that is left free, and against the pure element for any added atoms. That with no reservoir has each cell at the potentials that favour it least, of those that the two crystals allow. A relaxation has settled once its forces are under 0.12 eV/Å and the next step promises under 0.03 eV, or once they are under 0.35 eV/Å and two steps have gained under 0.03 eV.", "check_against_measurements": {"summary": "This method failed its comparison with measurements on such contacts. Against published barriers of 12 compound contacts on Si and Ge, half of them sputtered nitrides and most with one reading, it was 0.30 eV off (root mean square). The difference between two contacts was 0.36 eV off, which is worse than the 0.26 eV of predicting none, and had the right sign in only 7 of 18 pairs that differ by 0.2 eV or more. Three of the nitrides, including the worst miss, had an amorphous layer at the interface, which the calculation lacks, but it fails without them too. SiGe and interface energies are unchecked. So these values are this method's, and aren't known to be a real contact's.", "properties": {}}, "known_limit": "In the comparison with measurements, six of the seven contacts on Ge whose electron barriers were calculated under 0.35 eV measure 0.49 to 0.60 eV. So a low calculated electron barrier on Ge, or a high one for holes, is probably not a real contact's.", "notes": ["every interface is clean and at 0 K; the search lets the outer 3 to 4 Å of each crystal mix, which for a reactive metal can take up most or all of the contact, as that may be only 11 Å thick", "the search is short and can miss the lowest arrangement, and the barriers have no image lowering or band bending", "the k-mesh is shifted to leave out the zone's centre, so states at a band's very edge aren't sampled; a negative barrier means that the Fermi level lies in the band, and its size is rough", "VASP supplied the band edges' small steps from the k-mesh to the true extrema, and the spin–orbit shift"], "caution": "Some of these results are doubtful; see the notes after them.", "electron_barrier_eV": 0.62, "hole_barrier_eV": 0.03, "hse06_band_gap_eV": 0.65, "interface_energy_J_per_m2": 0.56, "interface_energy_with_no_reservoir_J_per_m2": 1.04, "values_are": "means over the cells", "cells_without_a_result": 0, "barrier_standard_error_eV": 0.08, "barrier_standard_error_is": "from the 0.14 eV by which such a contact's cells usually scatter", "chemical_potentials_against_the_elements_eV": {"Ge": 0.0, "Pd": -0.49, "Ga": -0.98}, "cells": [{"contact_face": "(001)", "contact_strains_percent": [2.4, -1.0], "area_angstrom2": 45.6, "formula": "Ga12Ge52Pd28", "electron_barrier_eV": 0.61, "hole_barrier_eV": 0.04, "interface_energy_J_per_m2": 0.45, "rough_electron_barriers_at_the_semiconductors_upper_and_lower_faces_from_the_field_in_its_middle_eV": [0.47, 0.75], "k_mesh": [4, 4, 1], "largest_force_eV_per_angstrom": 0.071, "relaxation_settled": true, "thickest_mixed_layer_angstrom": 0.0, "contact_atoms": 40, "contact_atoms_over_3.6_angstrom_from_the_semiconductors": 24, "structure_from_the_learned_potential": {"lattice_angstrom": [[4.013, 5.676, 0.0], [-4.013, 5.676, 0.0], [-0.358, -0.748, 38.792]], "species": ["Ga", "Ga", "Pd", "Pd", "Pd", "Pd", "Ga", "Ga", "Pd", "Pd", "Pd", "Pd", "Ge", "Ge", "Ge", "Ge", "Ge", "Ge", "Ge", "Ge", "Ge", "Ge", "Ge", "Ge", "Ge", "Ge", "Ge", "Ge", "Ge", "Ge", "Ge", "Ge", "Ge", "Ge", "Ge", "Ge", "Ge", "Ge", "Ge", "Ge", "Ge", "Ge", "Ge", "Ge", "Ge", "Ge", "Ge", "Ge", "Ge", "Ge", "Ge", "Ge", "Ge", "Ge", "Ge", "Ge", "Ge", "Ge", "Ge", "Ge", "Ge", "Ge", "Ge", "Ge", "Pd", "Pd", "Pd", "Pd", "Ga", "Ga", "Pd", "Pd", "Pd", "Pd", "Ga", "Ga", "Pd", "Pd", "Pd", "Pd", "Ga", "Ga", "Pd", "Pd", "Pd", "Pd", "Ga", "Ga", "Pd", "Pd", "Pd", "Pd"], "cartesian_positions_angstrom": [[0.009, 7.426, -17.59], [0.01, 1.75, -17.591], [0.01, 4.854, -17.183], [0.009, 10.53, -17.183], [2.015, 6.694, -16.255], [-1.998, 6.687, -16.255], [-1.996, 4.132, -15.739], [2.017, 4.14, -15.737], [0.007, 8.362, -15.15], [0.014, 2.687, -15.151], [0.004, 5.542, -14.34], [0.003, 11.217, -14.34], [-2.002, 6.968, -13.827], [2.012, 6.966, -13.826], [0.003, 4.327, -12.222], [0.003, 10.003, -12.222], [-2.004, 2.896, -11.962], [2.009, 2.896, -11.961], [0.002, 5.664, -10.107], [-4.012, 5.664, -10.107], [2.008, 7.094, -10.013], [-2.004, 7.094, -10.012], [0.002, 9.951, -8.056], [0.001, 4.276, -8.056], [2.007, 2.845, -8.018], [-2.005, 2.844, -8.018], [-2.007, 7.095, -6.02], [2.007, 7.095, -6.02], [-4.013, 5.676, -6.02], [0.0, 5.676, -6.02], [0.0, 9.932, -4.013], [0.0, 4.257, -4.013], [-2.007, 8.514, -4.013], [-2.007, 2.838, -4.013], [-2.007, 7.095, -2.007], [2.007, 7.095, -2.007], [-4.013, 5.676, -2.007], [0.0, 5.676, -2.007], [0.0, 9.932, 0.0], [0.0, 4.257, 0.0], [-2.007, 8.514, 0.0], [-2.007, 2.838, 0.0], [-2.007, 7.095, 2.007], [2.007, 7.095, 2.007], [-4.013, 5.676, 2.007], [0.0, 5.676, 2.007], [0.0, 9.932, 4.013], [0.0, 4.257, 4.013], [-2.007, 8.514, 4.013], [-2.007, 2.838, 4.013], [-2.007, 7.095, 6.02], [2.007, 7.095, 6.02], [-4.013, 5.676, 6.02], [0.0, 5.676, 6.02], [-0.012, 9.937, 8.014], [-0.012, 4.261, 8.014], [1.99, 2.82, 8.067], [1.989, 8.496, 8.066], [0.097, 5.66, 10.042], [0.096, 11.336, 10.043], [-1.739, 7.334, 10.283], [2.273, 7.333, 10.282], [-0.353, 9.272, 11.472], [-0.352, 3.597, 11.473], [-2.199, 5.404, 11.921], [1.814, 5.402, 11.922], [1.588, 8.177, 12.664], [1.585, 2.501, 12.666], [-0.344, 0.996, 13.439], [-0.344, 6.676, 13.441], [-0.362, 4.133, 13.871], [-0.362, 9.805, 13.871], [-2.354, 5.974, 14.814], [1.66, 5.974, 14.814], [1.654, 9.086, 15.217], [1.653, 3.412, 15.218], [-0.349, 1.969, 15.91], [-0.349, 7.644, 15.912], [-0.349, 10.493, 16.644], [-0.349, 4.817, 16.646], [-2.355, 6.253, 17.335], [1.658, 6.253, 17.336], [1.659, 8.803, 17.71], [1.659, 3.128, 17.711], [-0.349, 1.296, 18.711], [-0.349, 6.972, 18.711], [-0.347, 9.519, 19.09], [-0.347, 3.843, 19.091], [-2.355, 5.277, 19.776], [1.658, 5.277, 19.778], [1.658, 8.124, 20.521], [1.658, 2.448, 20.523]]}, "structure_relaxed_in_r2scan": {"lattice_angstrom": [[4.013, 5.676, 0.0], [-4.013, 5.676, 0.0], [-0.347, -0.811, 38.76]], "species": ["Ga", "Ga", "Pd", "Pd", "Pd", "Pd", "Ga", "Ga", "Pd", "Pd", "Pd", "Pd", "Ge", "Ge", "Ge", "Ge", "Ge", "Ge", "Ge", "Ge", "Ge", "Ge", "Ge", "Ge", "Ge", "Ge", "Ge", "Ge", "Ge", "Ge", "Ge", "Ge", "Ge", "Ge", "Ge", "Ge", "Ge", "Ge", "Ge", "Ge", "Ge", "Ge", "Ge", "Ge", "Ge", "Ge", "Ge", "Ge", "Ge", "Ge", "Ge", "Ge", "Ge", "Ge", "Ge", "Ge", "Ge", "Ge", "Ge", "Ge", "Ge", "Ge", "Ge", "Ge", "Pd", "Pd", "Pd", "Pd", "Ga", "Ga", "Pd", "Pd", "Pd", "Pd", "Ga", "Ga", "Pd", "Pd", "Pd", "Pd", "Ga", "Ga", "Pd", "Pd", "Pd", "Pd", "Ga", "Ga", "Pd", "Pd", "Pd", "Pd"], "cartesian_positions_angstrom": [[0.01, 7.424, -17.593], [0.01, 1.748, -17.593], [0.01, 4.898, -17.164], [0.009, 10.573, -17.164], [2.016, 6.698, -16.227], [-1.998, 6.696, -16.228], [-1.998, 4.161, -15.755], [2.016, 4.164, -15.754], [0.008, 8.402, -15.155], [0.01, 2.727, -15.155], [0.006, 5.562, -14.316], [0.007, 11.237, -14.316], [-2.0, 6.982, -13.81], [2.014, 6.981, -13.809], [0.006, 4.328, -12.203], [0.005, 10.003, -12.203], [-2.002, 2.903, -11.923], [2.012, 2.903, -11.922], [0.003, 5.653, -10.065], [-4.01, 5.653, -10.065], [2.01, 7.069, -9.983], [-2.003, 7.069, -9.983], [0.001, 9.935, -8.041], [0.001, 4.259, -8.041], [2.008, 2.841, -8.009], [-2.005, 2.841, -8.009], [-2.007, 7.095, -6.02], [2.007, 7.095, -6.02], [-4.013, 5.676, -6.02], [0.0, 5.676, -6.02], [0.0, 9.932, -4.013], [0.0, 4.257, -4.013], [-2.007, 8.514, -4.013], [-2.007, 2.838, -4.013], [-2.007, 7.095, -2.007], [2.007, 7.095, -2.007], [-4.013, 5.676, -2.007], [0.0, 5.676, -2.007], [0.0, 9.932, 0.0], [0.0, 4.257, 0.0], [-2.007, 8.514, 0.0], [-2.007, 2.838, 0.0], [-2.007, 7.095, 2.007], [2.007, 7.095, 2.007], [-4.013, 5.676, 2.007], [0.0, 5.676, 2.007], [0.0, 9.932, 4.013], [0.0, 4.257, 4.013], [-2.007, 8.514, 4.013], [-2.007, 2.838, 4.013], [-2.007, 7.095, 6.02], [2.007, 7.095, 6.02], [-4.013, 5.676, 6.02], [0.0, 5.676, 6.02], [-0.061, 9.915, 8.006], [-0.061, 4.239, 8.006], [1.938, 2.808, 8.058], [1.938, 8.484, 8.058], [0.089, 5.654, 10.007], [0.088, 11.329, 10.008], [-1.697, 7.362, 10.283], [2.315, 7.362, 10.282], [-0.311, 9.254, 11.465], [-0.311, 3.579, 11.465], [-2.202, 5.46, 11.88], [1.811, 5.459, 11.881], [1.628, 8.21, 12.708], [1.627, 2.534, 12.71], [-0.312, 1.038, 13.416], [-0.312, 6.715, 13.416], [-0.35, 4.2, 13.847], [-0.35, 9.874, 13.848], [-2.334, 5.991, 14.785], [1.679, 5.992, 14.785], [1.665, 9.144, 15.209], [1.665, 3.47, 15.21], [-0.337, 1.985, 15.871], [-0.338, 7.66, 15.872], [-0.327, 10.506, 16.645], [-0.327, 4.831, 16.645], [-2.34, 6.292, 17.296], [1.673, 6.292, 17.296], [1.676, 8.813, 17.691], [1.676, 3.137, 17.692], [-0.333, 1.317, 18.695], [-0.333, 6.993, 18.695], [-0.333, 9.507, 19.083], [-0.334, 3.831, 19.083], [-2.341, 5.278, 19.748], [1.672, 5.278, 19.748], [1.669, 8.117, 20.518], [1.669, 2.441, 20.518]]}}, {"contact_face": "(010)", "contact_strains_percent": [2.9, 2.4], "area_angstrom2": 45.6, "formula": "Ga13Ge52Pd34", "electron_barrier_eV": 0.61, "hole_barrier_eV": 0.04, "interface_energy_J_per_m2": 0.54, "rough_electron_barriers_at_the_semiconductors_upper_and_lower_faces_from_the_field_in_its_middle_eV": [0.68, 0.54], "k_mesh": [6, 4, 1], "largest_force_eV_per_angstrom": 0.038, "relaxation_settled": true, "thickest_mixed_layer_angstrom": 1.9, "contact_atoms": 47, "contact_atoms_over_3.6_angstrom_from_the_semiconductors": 30, "structure_from_the_learned_potential": {"lattice_angstrom": [[0.0, 5.676, 0.0], [-8.027, 0.0, 0.0], [1.619, -0.319, 41.621]], "species": ["Pd", "Pd", "Ga", "Ga", "Pd", "Pd", "Ga", "Pd", "Pd", "Pd", "Pd", "Ge", "Ge", "Ge", "Ge", "Ge", "Ge", "Ge", "Ge", "Ge", "Ge", "Ge", "Ge", "Ge", "Ge", "Ge", "Ge", "Ge", "Ge", "Ge", "Ge", "Ge", "Ge", "Ge", "Ge", "Ge", "Ge", "Ge", "Ge", "Ge", "Ge", "Ge", "Ge", "Ge", "Ge", "Ge", "Ge", "Ge", "Ge", "Ge", "Ge", "Ge", "Ge", "Ge", "Ge", "Ge", "Ge", "Ge", "Ge", "Pd", "Ge", "Pd", "Ge", "Pd", "Pd", "Ge", "Ge", "Pd", "Pd", "Pd", "Pd", "Pd", "Pd", "Ga", "Ga", "Ga", "Ga", "Pd", "Pd", "Pd", "Pd", "Pd", "Ga", "Pd", "Ga", "Pd", "Pd", "Ga", "Ga", "Pd", "Pd", "Pd", "Pd", "Pd", "Ga", "Pd", "Ga", "Pd", "Pd"], "cartesian_positions_angstrom": [[-3.972, 5.223, -15.857], [-6.196, 1.842, -15.852], [-3.582, 2.719, -15.844], [-1.377, 5.6, -15.763], [-1.021, 2.475, -15.738], [-6.937, 4.635, -15.73], [-5.517, 0.362, -13.984], [-3.001, 1.19, -13.88], [-4.996, 3.426, -13.844], [-2.014, 4.143, -13.729], [-7.976, 0.765, -13.712], [-3.805, 4.954, -12.353], [-6.628, 2.453, -12.319], [-1.448, 2.209, -12.32], [-0.031, 4.534, -12.198], [-6.098, 1.429, -10.095], [-4.016, 0.101, -10.067], [-1.948, 1.439, -10.008], [-0.018, 5.596, -9.952], [-6.007, 2.818, -8.057], [-4.022, 4.289, -8.075], [-2.011, 2.863, -8.02], [-8.01, 4.212, -7.975], [-6.02, 1.419, -6.02], [-2.007, 1.419, -6.02], [-4.013, 0.0, -6.02], [0.0, 0.0, -6.02], [-4.013, 4.257, -4.013], [0.0, 4.257, -4.013], [-2.007, 2.838, -4.013], [-6.02, 2.838, -4.013], [-2.007, 1.419, -2.007], [-6.02, 1.419, -2.007], [0.0, 0.0, -2.007], [-4.013, 0.0, -2.007], [0.0, 4.257, 0.0], [-4.013, 4.257, 0.0], [-6.02, 2.838, 0.0], [-2.007, 2.838, 0.0], [-6.02, 1.419, 2.007], [-2.007, 1.419, 2.007], [-4.013, 0.0, 2.007], [0.0, 0.0, 2.007], [-4.013, 4.257, 4.013], [0.0, 4.257, 4.013], [-2.007, 2.838, 4.013], [-6.02, 2.838, 4.013], [-2.007, 1.419, 6.02], [-6.02, 1.419, 6.02], [0.0, 0.0, 6.02], [-4.013, 0.0, 6.02], [-1.97, 2.889, 7.994], [-4.039, 4.212, 8.027], [-6.073, 2.812, 8.046], [0.008, 4.308, 8.058], [-3.938, 0.124, 9.892], [-1.865, 1.464, 9.955], [-6.054, 1.345, 10.026], [-8.004, 5.475, 10.245], [-0.306, 3.77, 12.073], [-6.088, 2.59, 12.17], [-1.379, 0.956, 12.281], [-3.808, 5.373, 12.284], [-5.402, 4.275, 13.847], [-4.439, 1.478, 13.875], [-7.785, 5.265, 13.951], [-2.011, 2.48, 14.032], [-7.455, 2.037, 14.108], [-2.325, 4.878, 14.121], [-0.469, 3.854, 15.994], [-6.374, 0.261, 15.971], [-1.308, 1.015, 16.015], [-3.444, 3.129, 16.0], [-3.846, 0.021, 16.008], [-5.963, 2.837, 16.014], [-7.813, 5.269, 17.98], [-1.998, 2.434, 17.989], [-5.26, 4.322, 17.967], [-7.445, 2.134, 17.949], [-4.556, 1.481, 17.969], [-2.37, 4.976, 17.958], [-1.249, 0.962, 19.932], [-6.021, 2.872, 19.927], [-0.54, 3.798, 19.928], [-3.794, 0.032, 19.934], [-6.375, 0.312, 19.931], [-3.443, 3.148, 19.939], [-7.812, 5.248, 21.889], [-1.996, 2.413, 21.897], [-5.276, 4.31, 21.899], [-7.437, 2.136, 21.9], [-4.558, 1.468, 21.899], [-2.372, 4.975, 21.903], [-1.239, 0.954, 23.851], [-6.031, 2.893, 23.892], [-0.513, 3.8, 23.861], [-3.826, 0.024, 23.871], [-6.394, 0.315, 23.867], [-3.45, 3.152, 23.84]]}, "structure_relaxed_in_r2scan": {"lattice_angstrom": [[0.0, 5.676, 0.0], [-8.027, 0.0, 0.0], [1.632, -0.3, 41.615]], "species": ["Pd", "Pd", "Ga", "Ga", "Pd", "Pd", "Ga", "Pd", "Pd", "Pd", "Pd", "Ge", "Ge", "Ge", "Ge", "Ge", "Ge", "Ge", "Ge", "Ge", "Ge", "Ge", "Ge", "Ge", "Ge", "Ge", "Ge", "Ge", "Ge", "Ge", "Ge", "Ge", "Ge", "Ge", "Ge", "Ge", "Ge", "Ge", "Ge", "Ge", "Ge", "Ge", "Ge", "Ge", "Ge", "Ge", "Ge", "Ge", "Ge", "Ge", "Ge", "Ge", "Ge", "Ge", "Ge", "Ge", "Ge", "Ge", "Ge", "Pd", "Ge", "Pd", "Ge", "Pd", "Pd", "Ge", "Ge", "Pd", "Pd", "Pd", "Pd", "Pd", "Pd", "Ga", "Ga", "Ga", "Ga", "Pd", "Pd", "Pd", "Pd", "Pd", "Ga", "Pd", "Ga", "Pd", "Pd", "Ga", "Ga", "Pd", "Pd", "Pd", "Pd", "Pd", "Ga", "Pd", "Ga", "Pd", "Pd"], "cartesian_positions_angstrom": [[-3.969, 5.217, -15.864], [-6.192, 1.832, -15.849], [-3.591, 2.71, -15.857], [-1.363, 5.574, -15.744], [-1.031, 2.48, -15.733], [-6.945, 4.631, -15.732], [-5.516, 0.344, -13.99], [-2.95, 1.176, -13.89], [-4.984, 3.391, -13.849], [-2.037, 4.131, -13.714], [-7.977, 0.774, -13.714], [-3.822, 4.942, -12.348], [-6.665, 2.498, -12.295], [-1.442, 2.222, -12.287], [-0.071, 4.535, -12.16], [-6.088, 1.447, -10.09], [-4.026, 0.079, -10.04], [-1.954, 1.426, -9.992], [-0.012, 5.628, -9.944], [-6.011, 2.816, -8.053], [-4.025, 4.276, -8.054], [-2.012, 2.866, -8.019], [-8.006, 4.22, -7.982], [-6.02, 1.419, -6.02], [-2.007, 1.419, -6.02], [-4.013, 0.0, -6.02], [0.0, 0.0, -6.02], [-4.013, 4.257, -4.013], [0.0, 4.257, -4.013], [-2.007, 2.838, -4.013], [-6.02, 2.838, -4.013], [-2.007, 1.419, -2.007], [-6.02, 1.419, -2.007], [0.0, 0.0, -2.007], [-4.013, 0.0, -2.007], [0.0, 4.257, 0.0], [-4.013, 4.257, 0.0], [-6.02, 2.838, 0.0], [-2.007, 2.838, 0.0], [-6.02, 1.419, 2.007], [-2.007, 1.419, 2.007], [-4.013, 0.0, 2.007], [0.0, 0.0, 2.007], [-4.013, 4.257, 4.013], [0.0, 4.257, 4.013], [-2.007, 2.838, 4.013], [-6.02, 2.838, 4.013], [-2.007, 1.419, 6.02], [-6.02, 1.419, 6.02], [0.0, 0.0, 6.02], [-4.013, 0.0, 6.02], [-1.968, 2.882, 8.003], [-4.042, 4.2, 8.012], [-6.073, 2.805, 8.042], [0.004, 4.303, 8.047], [-3.931, 0.124, 9.854], [-1.846, 1.438, 9.946], [-6.066, 1.335, 10.021], [-7.994, 5.437, 10.241], [-0.312, 3.805, 12.132], [-6.089, 2.65, 12.134], [-1.375, 0.939, 12.291], [-3.791, 5.4, 12.267], [-5.386, 4.332, 13.853], [-4.456, 1.516, 13.877], [-7.804, 5.294, 14.006], [-2.012, 2.474, 14.014], [-7.426, 2.054, 14.101], [-2.364, 4.866, 14.142], [-0.493, 3.843, 16.004], [-6.373, 0.26, 15.985], [-1.292, 1.015, 16.005], [-3.435, 3.107, 16.016], [-3.847, 0.035, 16.014], [-5.967, 2.849, 16.018], [-7.823, 5.286, 17.977], [-1.99, 2.442, 18.001], [-5.256, 4.312, 17.967], [-7.443, 2.134, 17.943], [-4.559, 1.468, 17.978], [-2.369, 4.985, 17.949], [-1.256, 0.972, 19.942], [-6.029, 2.851, 19.932], [-0.524, 3.817, 19.922], [-3.772, 0.021, 19.942], [-6.364, 0.299, 19.918], [-3.454, 3.15, 19.935], [-7.802, 5.275, 21.886], [-2.007, 2.431, 21.901], [-5.3, 4.304, 21.907], [-7.443, 2.149, 21.893], [-4.548, 1.451, 21.895], [-2.362, 4.974, 21.914], [-1.25, 0.974, 23.847], [-6.024, 2.876, 23.895], [-0.494, 3.826, 23.86], [-3.846, -0.004, 23.88], [-6.402, 0.337, 23.878], [-3.451, 3.153, 23.836]]}}, {"contact_face": "(001)", "contact_strains_percent": [2.4, -1.0], "area_angstrom2": 68.3, "formula": "Ga18Ge73Pd43", "electron_barrier_eV": 0.64, "hole_barrier_eV": 0.02, "interface_energy_J_per_m2": 0.69, "k_mesh": [4, 4, 1], "largest_force_eV_per_angstrom": 0.059, "relaxation_settled": true, "thickest_mixed_layer_angstrom": 0.8, "contact_atoms": 61, "contact_atoms_over_3.6_angstrom_from_the_semiconductors": 35, "structure_from_the_learned_potential": {"lattice_angstrom": [[4.013, 5.676, 0.0], [-8.027, 5.676, 0.0], [0.141, -2.079, 37.404]], "species": ["Ga", "Ga", "Ga", "Pd", "Pd", "Pd", "Pd", "Pd", "Pd", "Ga", "Ga", "Ga", "Pd", "Pd", "Pd", "Ge", "Pd", "Pd", "Ge", "Ge", "Ge", "Ge", "Ge", "Ge", "Ge", "Ge", "Ge", "Ge", "Ge", "Ge", "Ge", "Ge", "Ge", "Ge", "Ge", "Ge", "Ge", "Ge", "Ge", "Ge", "Ge", "Ge", "Ge", "Ge", "Ge", "Ge", "Ge", "Ge", "Ge", "Ge", "Ge", "Ge", "Ge", "Ge", "Ge", "Ge", "Ge", "Ge", "Ge", "Ge", "Ge", "Ge", "Ge", "Ge", "Ge", "Ge", "Ge", "Ge", "Ge", "Ge", "Ge", "Ge", "Ge", "Ge", "Ge", "Ge", "Ge", "Ge", "Ge", "Ge", "Ge", "Ge", "Ge", "Ge", "Ge", "Ge", "Ge", "Pd", "Pd", "Pd", "Ge", "Ge", "Ge", "Pd", "Pd", "Pd", "Pd", "Pd", "Ga", "Ga", "Ga", "Pd", "Pd", "Pd", "Pd", "Pd", "Pd", "Ga", "Ga", "Ga", "Pd", "Pd", "Pd", "Pd", "Pd", "Pd", "Ga", "Ga", "Ga", "Pd", "Pd", "Pd", "Pd", "Pd", "Pd", "Ga", "Ga", "Ga", "Pd", "Pd", "Pd", "Pd", "Pd", "Pd"], "cartesian_positions_angstrom": [[-0.183, 8.247, -14.64], [-5.527, 6.231, -14.57], [0.965, 4.377, -14.496], [3.348, 5.17, -14.282], [-3.172, 7.162, -14.242], [-1.703, 3.333, -14.122], [-3.958, 4.711, -13.246], [-5.886, 8.254, -13.141], [0.938, 6.613, -13.107], [-0.316, 1.514, -12.908], [-1.538, 5.772, -12.88], [-3.518, 9.19, -12.79], [-1.3, 8.295, -12.1], [-6.384, 5.559, -11.998], [0.026, 3.965, -11.91], [-2.447, 3.127, -11.638], [2.715, 4.939, -11.552], [-3.94, 6.986, -11.436], [-4.356, 4.671, -10.649], [-6.114, 7.984, -10.569], [-0.069, 5.528, -10.03], [-1.987, 7.119, -10.039], [1.939, 7.005, -9.974], [-7.77, 6.005, -9.939], [-4.04, 4.254, -8.13], [-5.967, 8.567, -8.096], [-3.946, 10.017, -8.066], [-2.029, 2.825, -7.995], [-2.012, 8.504, -8.007], [-0.002, 4.213, -7.975], [-2.007, 7.095, -6.02], [-6.02, 7.095, -6.02], [2.007, 7.095, -6.02], [-4.013, 5.676, -6.02], [-8.027, 5.676, -6.02], [0.0, 5.676, -6.02], [-4.013, 4.257, -4.013], [-4.013, 9.932, -4.013], [0.0, 4.257, -4.013], [-2.007, 8.514, -4.013], [-6.02, 8.514, -4.013], [-2.007, 2.838, -4.013], [-2.007, 7.095, -2.007], [-6.02, 7.095, -2.007], [2.007, 7.095, -2.007], [-4.013, 5.676, -2.007], [-8.027, 5.676, -2.007], [0.0, 5.676, -2.007], [-4.013, 4.257, 0.0], [-4.013, 9.932, 0.0], [0.0, 4.257, 0.0], [-2.007, 8.514, 0.0], [-6.02, 8.514, 0.0], [-2.007, 2.838, 0.0], [-2.007, 7.095, 2.007], [-6.02, 7.095, 2.007], [2.007, 7.095, 2.007], [-4.013, 5.676, 2.007], [-8.027, 5.676, 2.007], [0.0, 5.676, 2.007], [-4.013, 4.257, 4.013], [-4.013, 9.932, 4.013], [0.0, 4.257, 4.013], [-2.007, 8.514, 4.013], [-6.02, 8.514, 4.013], [-2.007, 2.838, 4.013], [-2.007, 7.095, 6.02], [-6.02, 7.095, 6.02], [2.007, 7.095, 6.02], [-4.013, 5.676, 6.02], [-8.027, 5.676, 6.02], [0.0, 5.676, 6.02], [-3.995, 9.863, 7.961], [-0.023, 4.23, 7.967], [1.993, 2.85, 8.015], [-1.967, 8.494, 8.041], [-2.032, 2.833, 8.086], [-4.013, 4.316, 8.136], [-3.967, 11.308, 9.891], [0.063, 5.678, 9.925], [-6.081, 7.162, 10.052], [-1.993, 7.08, 10.083], [2.086, 7.059, 10.116], [-4.083, 5.726, 10.244], [0.518, 4.043, 11.734], [-1.698, 8.531, 12.109], [-3.694, 10.312, 12.132], [1.179, 1.865, 12.421], [-0.472, 6.128, 12.63], [-5.072, 5.314, 12.568], [-1.796, 1.504, 12.695], [-2.665, 5.145, 13.079], [-4.451, 7.937, 13.149], [2.12, 4.747, 13.433], [-3.67, 2.926, 13.588], [-0.761, 3.546, 13.928], [-2.236, 7.408, 14.374], [-7.394, 5.642, 14.408], [1.235, 2.328, 15.064], [-5.537, 4.149, 15.096], [-0.112, 6.041, 15.102], [-1.706, 1.297, 15.324], [-4.353, 8.838, 15.46], [-3.059, 4.97, 15.505], [1.273, 4.444, 16.386], [-5.428, 6.324, 16.433], [-0.104, 8.195, 16.449], [-1.654, 3.347, 16.764], [3.638, 5.334, 16.796], [-3.053, 7.161, 16.864], [-1.018, 5.735, 17.497], [-2.355, 9.561, 17.536], [0.363, 1.994, 17.507], [-3.694, 4.823, 18.26], [-5.021, 8.605, 18.231], [1.676, 6.704, 18.191], [-0.352, 8.126, 18.941], [-5.697, 6.236, 18.974], [0.99, 4.341, 18.942], [-2.759, 7.282, 19.35], [-4.105, 11.063, 19.297], [-1.423, 3.472, 19.274], [-0.38, 5.993, 20.281], [-1.707, 9.76, 20.332], [0.99, 2.215, 20.343], [-2.783, 5.138, 20.66], [-4.152, 8.918, 20.655], [-1.435, 1.347, 20.676], [-3.435, 2.755, 21.356], [-4.815, 6.522, 21.444], [1.851, 4.691, 21.422], [-2.126, 7.522, 22.215], [-7.467, 5.56, 22.045], [-0.791, 3.74, 22.036]]}, "structure_relaxed_in_r2scan": {"lattice_angstrom": [[4.013, 5.676, 0.0], [-8.027, 5.676, 0.0], [0.161, -2.097, 37.395]], "species": ["Ga", "Ga", "Ga", "Pd", "Pd", "Pd", "Pd", "Pd", "Pd", "Ga", "Ga", "Ga", "Pd", "Pd", "Pd", "Ge", "Pd", "Pd", "Ge", "Ge", "Ge", "Ge", "Ge", "Ge", "Ge", "Ge", "Ge", "Ge", "Ge", "Ge", "Ge", "Ge", "Ge", "Ge", "Ge", "Ge", "Ge", "Ge", "Ge", "Ge", "Ge", "Ge", "Ge", "Ge", "Ge", "Ge", "Ge", "Ge", "Ge", "Ge", "Ge", "Ge", "Ge", "Ge", "Ge", "Ge", "Ge", "Ge", "Ge", "Ge", "Ge", "Ge", "Ge", "Ge", "Ge", "Ge", "Ge", "Ge", "Ge", "Ge", "Ge", "Ge", "Ge", "Ge", "Ge", "Ge", "Ge", "Ge", "Ge", "Ge", "Ge", "Ge", "Ge", "Ge", "Ge", "Ge", "Ge", "Pd", "Pd", "Pd", "Ge", "Ge", "Ge", "Pd", "Pd", "Pd", "Pd", "Pd", "Ga", "Ga", "Ga", "Pd", "Pd", "Pd", "Pd", "Pd", "Pd", "Ga", "Ga", "Ga", "Pd", "Pd", "Pd", "Pd", "Pd", "Pd", "Ga", "Ga", "Ga", "Pd", "Pd", "Pd", "Pd", "Pd", "Pd", "Ga", "Ga", "Ga", "Pd", "Pd", "Pd", "Pd", "Pd", "Pd"], "cartesian_positions_angstrom": [[-0.19, 8.288, -14.647], [-5.488, 6.256, -14.552], [0.933, 4.389, -14.489], [3.298, 5.182, -14.282], [-3.16, 7.201, -14.211], [-1.697, 3.343, -14.117], [-3.904, 4.729, -13.206], [-5.877, 8.292, -13.116], [0.916, 6.632, -13.16], [-0.356, 1.513, -12.882], [-1.518, 5.799, -12.843], [-3.527, 9.239, -12.79], [-1.298, 8.323, -12.08], [-6.379, 5.605, -12.009], [0.036, 3.967, -11.895], [-2.433, 3.103, -11.626], [2.724, 5.031, -11.568], [-3.922, 7.014, -11.416], [-4.35, 4.704, -10.62], [-6.178, 7.949, -10.58], [-0.093, 5.531, -10.007], [-1.979, 7.122, -10.014], [1.914, 6.988, -9.931], [-7.773, 5.989, -9.894], [-4.034, 4.241, -8.11], [-5.96, 8.551, -8.093], [-3.942, 10.001, -8.046], [-2.012, 2.823, -7.978], [-2.008, 8.508, -7.988], [0.013, 4.204, -7.969], [-2.007, 7.095, -6.02], [-6.02, 7.095, -6.02], [2.007, 7.095, -6.02], [-4.013, 5.676, -6.02], [-8.027, 5.676, -6.02], [0.0, 5.676, -6.02], [-4.013, 4.257, -4.013], [-4.013, 9.932, -4.013], [0.0, 4.257, -4.013], [-2.007, 8.514, -4.013], [-6.02, 8.514, -4.013], [-2.007, 2.838, -4.013], [-2.007, 7.095, -2.007], [-6.02, 7.095, -2.007], [2.007, 7.095, -2.007], [-4.013, 5.676, -2.007], [-8.027, 5.676, -2.007], [0.0, 5.676, -2.007], [-4.013, 4.257, 0.0], [-4.013, 9.932, 0.0], [0.0, 4.257, 0.0], [-2.007, 8.514, 0.0], [-6.02, 8.514, 0.0], [-2.007, 2.838, 0.0], [-2.007, 7.095, 2.007], [-6.02, 7.095, 2.007], [2.007, 7.095, 2.007], [-4.013, 5.676, 2.007], [-8.027, 5.676, 2.007], [0.0, 5.676, 2.007], [-4.013, 4.257, 4.013], [-4.013, 9.932, 4.013], [0.0, 4.257, 4.013], [-2.007, 8.514, 4.013], [-6.02, 8.514, 4.013], [-2.007, 2.838, 4.013], [-2.007, 7.095, 6.02], [-6.02, 7.095, 6.02], [2.007, 7.095, 6.02], [-4.013, 5.676, 6.02], [-8.027, 5.676, 6.02], [0.0, 5.676, 6.02], [-4.002, 9.864, 7.948], [-0.028, 4.237, 7.951], [1.982, 2.862, 7.99], [-1.977, 8.501, 8.02], [-2.03, 2.839, 8.078], [-4.018, 4.306, 8.121], [-3.987, 11.31, 9.877], [0.057, 5.674, 9.92], [-6.097, 7.161, 9.995], [-2.003, 7.09, 10.06], [2.079, 7.062, 10.105], [-4.102, 5.751, 10.209], [0.533, 4.008, 11.725], [-1.757, 8.473, 12.131], [-3.732, 10.364, 12.137], [1.26, 1.84, 12.373], [-0.45, 6.078, 12.651], [-5.068, 5.27, 12.52], [-1.854, 1.495, 12.687], [-2.664, 5.127, 13.133], [-4.371, 7.932, 13.125], [2.104, 4.746, 13.465], [-3.696, 2.926, 13.605], [-0.777, 3.489, 13.892], [-2.173, 7.388, 14.439], [-7.386, 5.671, 14.418], [1.25, 2.349, 15.044], [-5.544, 4.146, 15.111], [-0.048, 6.048, 15.103], [-1.698, 1.319, 15.351], [-4.352, 8.833, 15.439], [-3.087, 4.963, 15.527], [1.3, 4.449, 16.382], [-5.432, 6.343, 16.436], [-0.076, 8.204, 16.475], [-1.668, 3.352, 16.78], [3.635, 5.344, 16.8], [-3.063, 7.166, 16.876], [-1.016, 5.736, 17.467], [-2.347, 9.574, 17.54], [0.371, 2.02, 17.501], [-3.688, 4.824, 18.279], [-5.01, 8.616, 18.234], [1.671, 6.696, 18.233], [-0.372, 8.124, 18.951], [-5.714, 6.237, 18.96], [0.968, 4.331, 18.928], [-2.762, 7.282, 19.36], [-4.093, 11.072, 19.306], [-1.402, 3.466, 19.279], [-0.399, 5.991, 20.28], [-1.707, 9.764, 20.335], [1.005, 2.205, 20.354], [-2.76, 5.124, 20.674], [-4.124, 8.931, 20.666], [-1.393, 1.357, 20.7], [-3.436, 2.75, 21.366], [-4.787, 6.51, 21.424], [1.854, 4.704, 21.378], [-2.12, 7.552, 22.213], [-7.459, 5.522, 22.09], [-0.808, 3.739, 22.044]]}}], "notes_on_the_results": {"notes": ["at hole barriers under 0.02 eV the Fermi level is inside r²SCAN's own valence band, whose holes may hold the barrier up", "in 1 of its 3 cells the two crystals have mixed, so the interface isn't abrupt: the barrier there is that of the mixed layer found, and not of the contact's own crystal and face, and the interface energy includes the heat of that reaction, as far as this thin cell and short search let it go", "the search could add or remove atoms at the chemical potentials given, as if from a reservoir, and the interface energy includes what that gained; had the two crystals been their only source, with pure elements left over, the same cells would give 1.04 J/m², or less if those elements reacted in turn"]}, "run_times": ["structure search with the learned potential PET-MAD, 3 runs (92 to 134 atoms): 356 to 695 s each on 16 vCPUs (AMD EPYC, Intel Xeon).", "r²SCAN relaxation in our DFT code, 3 runs (92 to 134 atoms): 113 to 204 s each on 16 vCPUs (AMD EPYC).", "r²SCAN single point in our DFT code (92 atoms): 539 s on 16 vCPUs (Intel Xeon).", "r²SCAN single point in our DFT code, 2 runs (99 to 134 atoms): 185 to 275 s each on 16 vCPUs (AMD EPYC, Intel Xeon)."]}